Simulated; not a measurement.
{"material": "amorphous Ta₀.₉Sr₀.₁O₂.₃₅ on Si", "family": "amorphous insulators on silicon, germanium and other cubic channels", "design": {"channel": "Si", "host": "Ta", "guest": "Sr", "share": 0.1, "nitrogen": 0}, "what": "one periodic stack of amorphous Ta₀.₉Sr₀.₁O₂.₃₅ and Si(001), with two interfaces", "formula": "Sr3Ta28O89Si88", "method": "A stack is periodic, with two abrupt interfaces on Si(001), and has no native oxide, interlayer, hydrogen or fixed charge. The insulator has just enough extra anions to take the electrons of the faces' cut bonds. The insulator was melted and quenched between the faces by the learned potential PET-MAD, with every mass set to 25 u, under restraints that keep the channel whole, its back bonds free of anions, the anions apart and the film unpolarised. Then r²SCAN relaxed it for up to about eight steps at one k-point, with the channel's inner planes held, and lined up the two sides by the potentials at their atoms. The insulator's edges are medians over 6 cells of the glass alone, which PET-MAD quenched and r²SCAN relaxed. They are from PBE0 with 1/ε∞ of exact exchange, in one snapshot of PET-MAD's zero-point and 300 K vibrations. The channel's edges are HSE06's at r²SCAN's lattice, with the valence edge raised as spin–orbit coupling raises r²SCAN's. The code is our DFT code, but for the channel's lattice and spin–orbit shift and the glass's ε∞, which are VASP's.", "check_against_measurements": {"summary": "This method failed its check, against internal photoemission from one group on 12 channels and photoemission from seven groups on silicon. Between channels, a change in the insulator's conduction edge over the channel's valence edge was 0.68 eV off (root mean square), where 0.5 was allowed and predicting no change gives 0.70. A change of insulator was 0.69 eV off for electrons, against 0.64, and 0.87 for holes, against 0.92. Without silica, both were about twice as far off as predicting no change. Against internal photoemission, the conduction edges of insulators other than silica lay 0.5 eV too low on silicon, on average, and 0.5 eV too high on germanium. Barriers for holes were 0.7 eV too high on average, and Al₂O₃'s and HfO₂'s on silicon 0.9 to 2.3 eV too high. Nine of the alloy channels weren't compared, SiGe among them. The channel's gap, which the barrier for electrons subtracts, is unchecked, as are the density, the permittivity and the bonds.", "properties": {}}, "caveats": ["The potential feels no long-range field, and it sets where the ions near the interface end up, and so the interface's dipole. Melting eight pairs again in r²SCAN moved their mean barriers by up to 0.7 eV, and the standard errors leave that out.", "A stack has a gap if r²SCAN gives it over 0.3 eV at its one k-point. The others are averaged in, and the mean is unsound if they are the majority.", "By our own rule, a cell is partly crystallised if its cations' strongest Bragg peak is over half a perfect crystal's. Glassy ones have 0.15 to 0.4 of it, and some lie between.", "The hybrid's gaps of these glasses can miss those of real films by about 2 eV either way. Silica's is 9.9 eV against a measured 8.9 (Afanas'ev and Stesmans, 2000)."], "against_photoemission": "This very pair wasn't compared. In the check's Ta₂O₅ on Si, the barrier for holes is 0.53 eV above one group's measured value. This design may miss by another amount.", "this_stack": {"electron_barrier_ev": 1.03, "hole_barrier_ev": 3.587, "r2scan_gap_at_one_k_point_ev": 1.327}, "mean_of_all_stacks": {"electron_barrier_ev": 0.849, "hole_barrier_ev": 3.768, "percent_with_a_gap": 90.0}, "partly_crystallised": false, "strongest_bragg_peak_of_the_cations": 0.259, "mean_atom_of_the_channel_faces": {"bonds_to_insulator_anions": 2.0, "bonds_to_insulator_cations": 0.0, "bonds_along_the_face": 0.0, "share_with_under_four_bonds": 0.0}, "largest_force_left_ev_angstrom": 0.143, "quench_ps": 14.4, "structure_from_learned_potential": {"lattice_angstrom": [[10.88, 0.0, 0.0], [0.0, 10.88, 0.0], [0.0, 0.0, 30.585]], "sites_fractional": [["Si", 0.9792, 0.9926, 0.4405], ["Si", 0.2667, 0.2648, 0.4406], ["Si", 0.9874, 0.4711, 0.445], ["Si", 0.2584, 0.7878, 0.4502], ["Si", 0.4747, 0.9897, 0.4513], ["Si", 0.7713, 0.2726, 0.4468], ["Si", 0.4725, 0.4778, 0.4457], ["Si", 0.7783, 0.7784, 0.4423], ["Si", 0.1233, 0.3715, 0.3977], ["Si", 0.377, 0.1207, 0.3999], ["Si", 0.125, 0.8817, 0.3994], ["Si", 0.3669, 0.6329, 0.4061], ["Si", 0.6248, 0.3786, 0.4028], ["Si", 0.8672, 0.1302, 0.3987], ["Si", 0.6195, 0.88, 0.4042], ["Si", 0.8825, 0.6249, 0.4026], ["Si", 0.9982, 0.248, 0.3546], ["Si", 0.2507, 0.0019, 0.3549], ["Si", 0.003, 0.7497, 0.3563], ["Si", 0.2503, 0.5049, 0.3572], ["Si", 0.5031, 0.2503, 0.3569], ["Si", 0.744, 0.9994, 0.3564], ["Si", 0.4982, 0.7495, 0.3588], ["Si", 0.7512, 0.5028, 0.3576], ["Si", 0.125, 0.125, 0.3113], ["Si", 0.375, 0.375, 0.3113], ["Si", 0.125, 0.625, 0.3113], ["Si", 0.375, 0.875, 0.3113], ["Si", 0.625, 0.125, 0.3113], ["Si", 0.875, 0.375, 0.3113], ["Si", 0.625, 0.625, 0.3113], ["Si", 0.875, 0.875, 0.3113], ["Si", 0.0, 0.0, 0.2668], ["Si", 0.25, 0.25, 0.2668], ["Si", 0.0, 0.5, 0.2668], ["Si", 0.25, 0.75, 0.2668], ["Si", 0.5, 0.0, 0.2668], ["Si", 0.75, 0.25, 0.2668], ["Si", 0.5, 0.5, 0.2668], ["Si", 0.75, 0.75, 0.2668], ["Si", 0.125, 0.375, 0.2223], ["Si", 0.375, 0.125, 0.2223], ["Si", 0.125, 0.875, 0.2223], ["Si", 0.375, 0.625, 0.2223], ["Si", 0.625, 0.375, 0.2223], ["Si", 0.875, 0.125, 0.2223], ["Si", 0.625, 0.875, 0.2223], ["Si", 0.875, 0.625, 0.2223], ["Si", 0.0, 0.25, 0.1779], ["Si", 0.25, 0.0, 0.1779], ["Si", 0.0, 0.75, 0.1779], ["Si", 0.25, 0.5, 0.1779], ["Si", 0.5, 0.25, 0.1779], ["Si", 0.75, 0.0, 0.1779], ["Si", 0.5, 0.75, 0.1779], ["Si", 0.75, 0.5, 0.1779], ["Si", 0.125, 0.125, 0.1334], ["Si", 0.375, 0.375, 0.1334], ["Si", 0.125, 0.625, 0.1334], ["Si", 0.375, 0.875, 0.1334], ["Si", 0.625, 0.125, 0.1334], ["Si", 0.875, 0.375, 0.1334], ["Si", 0.625, 0.625, 0.1334], ["Si", 0.875, 0.875, 0.1334], ["Si", 0.9996, 0.0012, 0.087], ["Si", 0.2477, 0.2496, 0.0882], ["Si", 0.9976, 0.5081, 0.0874], ["Si", 0.2478, 0.7477, 0.0865], ["Si", 0.5029, 0.9987, 0.0881], ["Si", 0.7506, 0.2456, 0.0901], ["Si", 0.4965, 0.5045, 0.0887], ["Si", 0.7477, 0.7507, 0.0882], ["Si", 0.1276, 0.3841, 0.0445], ["Si", 0.3727, 0.1212, 0.0441], ["Si", 0.1208, 0.8727, 0.0411], ["Si", 0.3758, 0.6262, 0.0401], ["Si", 0.6231, 0.3715, 0.0492], ["Si", 0.8697, 0.1246, 0.0425], ["Si", 0.6347, 0.8818, 0.043], ["Si", 0.8677, 0.6294, 0.0404], ["Si", 0.9747, 0.2841, 0.0054], ["Si", 0.2739, 0.9722, 0.9992], ["Si", 0.9707, 0.7773, 0.995], ["Si", 0.276, 0.4721, 0.9958], ["Si", 0.4853, 0.2669, 0.0041], ["Si", 0.7749, 0.9968, 0.9857], ["Si", 0.4892, 0.7748, 0.9991], ["Si", 0.7545, 0.4744, 0.0022], ["O", 0.0785, 0.1101, 0.8858], ["O", 0.6956, 0.1674, 0.5928], ["O", 0.7018, 0.9722, 0.5384], ["Ta", 0.1578, 0.7367, 0.7209], ["Sr", 0.4279, 0.6776, 0.8129], ["Ta", 0.5881, 0.099, 0.914], ["O", 0.9984, 0.662, 0.5501], ["O", 0.8242, 0.5598, 0.7333], ["Ta", 0.255, 0.0858, 0.8953], ["O", 0.9521, 0.8862, 0.5458], ["O", 0.1922, 0.3446, 0.6609], ["O", 0.6045, 0.7388, 0.8616], ["Ta", 0.4634, 0.7851, 0.6958], ["Ta", 0.1378, 0.3971, 0.7939], ["O", 0.485, 0.1792, 0.7666], ["O", 0.8299, 0.0964, 0.9422], ["O", 0.7328, 0.22, 0.4951], ["Ta", 0.7305, 0.4186, 0.7525], ["O", 0.8851, 0.0092, 0.6577], ["O", 0.0201, 0.7259, 0.9475], ["O", 0.8658, 0.379, 0.989], ["O", 0.8182, 0.4722, 0.8069], ["O", 0.2481, 0.9965, 0.8393], ["O", 0.2392, 0.4879, 0.9434], ["Ta", 0.5835, 0.0442, 0.7531], ["O", 0.5102, 0.7045, 0.7433], ["O", 0.2143, 0.6676, 0.5742], ["Ta", 0.9348, 0.7345, 0.8918], ["Ta", 0.6917, 0.8655, 0.833], ["Ta", 0.4126, 0.356, 0.7776], ["O", 0.7789, 0.7457, 0.7935], ["O", 0.0344, 0.0615, 0.4827], ["O", 0.8715, 0.8826, 0.9783], ["O", 0.3798, 0.8726, 0.9858], ["O", 0.5089, 0.5037, 0.4962], ["O", 0.4129, 0.3519, 0.8383], ["Ta", 0.0988, 0.2527, 0.6162], ["Ta", 0.1221, 0.5334, 0.5475], ["Ta", 0.3147, 0.4266, 0.8907], ["O", 0.8852, 0.3525, 0.8949], ["O", 0.5442, 0.2153, 0.9593], ["O", 0.098, 0.8053, 0.8633], ["Ta", 0.8948, 0.1304, 0.7914], ["O", 0.0285, 0.7552, 0.773], ["Sr", 0.9445, 0.5138, 0.6639], ["O", 0.2253, 0.02, 0.9507], ["O", 0.2811, 0.4616, 0.5326], ["O", 0.9106, 0.1573, 0.7281], ["O", 0.2208, 0.2186, 0.4883], ["O", 0.0066, 0.1757, 0.566], ["O", 0.103, 0.8654, 0.6138], ["O", 0.0667, 0.4278, 0.5915], ["O", 0.2869, 0.2538, 0.9029], ["O", 0.9315, 0.272, 0.6449], ["O", 0.6623, 0.4796, 0.8701], ["O", 0.9558, 0.6179, 0.8474], ["O", 0.6696, 0.5063, 0.9594], ["Ta", 0.4441, 0.4366, 0.5514], ["O", 0.7466, 0.2701, 0.7897], ["O", 0.5472, 0.5597, 0.5769], ["O", 0.6715, 0.0975, 0.7029], ["O", 0.1777, 0.7588, 0.4938], ["O", 0.64, 0.2387, 0.879], ["O", 0.6434, 0.9879, 0.9586], ["O", 0.8766, 0.3755, 0.4565], ["Ta", 0.1371, 0.1207, 0.5306], ["O", 0.2068, 0.5803, 0.6954], ["O", 0.5897, 0.803, 0.6539], ["Ta", 0.3296, 0.4675, 0.6682], ["O", 0.4379, 0.5497, 0.8907], ["O", 0.5088, 0.2784, 0.5442], ["O", 0.4298, 0.0518, 0.8982], ["O", 0.7515, 0.33, 0.7013], ["O", 0.1975, 0.9646, 0.5422], ["Ta", 0.0438, 0.9404, 0.6637], ["O", 0.3058, 0.4935, 0.7794], ["O", 0.5185, 0.0613, 0.4945], ["O", 0.6607, 0.9979, 0.8701], ["O", 0.2451, 0.2739, 0.7683], ["O", 0.7861, 0.67, 0.9132], ["O", 0.0143, 0.0075, 0.798], ["Ta", 0.9034, 0.6314, 0.7868], ["O", 0.567, 0.4488, 0.7675], ["O", 0.4679, 0.9611, 0.716], ["O", 0.5389, 0.7168, 0.9529], ["O", 0.1208, 0.0988, 0.6516], ["O", 0.5559, 0.9095, 0.7949], ["O", 0.8779, 0.8876, 0.4558], ["O", 0.3702, 0.884, 0.4621], ["O", 0.2915, 0.7974, 0.6866], ["Ta", 0.6166, 0.6453, 0.6245], ["O", 0.7411, 0.7348, 0.4922], ["O", 0.8562, 0.8651, 0.8648], ["O", 0.3856, 0.3706, 0.9882], ["O", 0.0595, 0.4956, 0.4905], ["O", 0.8569, 0.1613, 0.8516], ["Ta", 0.941, 0.1879, 0.9099], ["O", 0.0499, 0.515, 0.7636], ["Ta", 0.1149, 0.8046, 0.5537], ["Ta", 0.756, 0.3446, 0.8535], ["Ta", 0.7912, 0.8312, 0.5411], ["O", 0.3714, 0.3679, 0.4486], ["O", 0.1816, 0.4518, 0.8523], ["Ta", 0.1339, 0.8837, 0.8129], ["O", 0.7526, 0.0207, 0.7833], ["O", 0.2504, 0.7901, 0.7782], ["O", 0.7316, 0.7413, 0.5876], ["O", 0.1301, 0.9361, 0.7179], ["O", 0.0204, 0.754, 0.6839], ["O", 0.0129, 0.2795, 0.7989], ["O", 0.4054, 0.3645, 0.7075], ["Sr", 0.2819, 0.1306, 0.7075], ["Ta", 0.6179, 0.6092, 0.912], ["O", 0.4552, 0.6106, 0.6616], ["Ta", 0.8193, 0.1693, 0.6769], ["Ta", 0.6339, 0.1468, 0.5389], ["O", 0.0362, 0.2381, 0.9591], ["O", 0.731, 0.5516, 0.6485], ["O", 0.3796, 0.423, 0.6122], ["O", 0.2288, 0.2093, 0.578]]}, "structure_after_r2scan": {"lattice_angstrom": [[10.88, 0.0, 0.0], [0.0, 10.88, 0.0], [0.0, 0.0, 30.585]], "sites_fractional": [["Si", 0.9798, 0.9915, 0.4411], ["Si", 0.2682, 0.27, 0.439], ["Si", 0.9878, 0.4729, 0.4425], ["Si", 0.2707, 0.7873, 0.452], ["Si", 0.4828, 0.992, 0.4522], ["Si", 0.7772, 0.2738, 0.4463], ["Si", 0.478, 0.4768, 0.4445], ["Si", 0.7805, 0.7786, 0.4431], ["Si", 0.1238, 0.3728, 0.3964], ["Si", 0.3795, 0.1219, 0.4013], ["Si", 0.1296, 0.8798, 0.4023], ["Si", 0.3721, 0.6338, 0.4066], ["Si", 0.6281, 0.3765, 0.4026], ["Si", 0.8688, 0.1279, 0.3989], ["Si", 0.6239, 0.8816, 0.4049], ["Si", 0.8822, 0.6268, 0.4022], ["Si", 0.9984, 0.2475, 0.3541], ["Si", 0.2516, 0.0018, 0.3559], ["Si", 0.0056, 0.7517, 0.3567], ["Si", 0.2525, 0.5068, 0.3569], ["Si", 0.504, 0.2497, 0.3567], ["Si", 0.745, 0.0002, 0.3559], ["Si", 0.5003, 0.7516, 0.3587], ["Si", 0.7521, 0.5029, 0.357], ["Si", 0.125, 0.125, 0.3113], ["Si", 0.375, 0.375, 0.3113], ["Si", 0.125, 0.625, 0.3113], ["Si", 0.375, 0.875, 0.3113], ["Si", 0.625, 0.125, 0.3113], ["Si", 0.875, 0.375, 0.3113], ["Si", 0.625, 0.625, 0.3113], ["Si", 0.875, 0.875, 0.3113], ["Si", 0.0, 0.0, 0.2668], ["Si", 0.25, 0.25, 0.2668], ["Si", 0.0, 0.5, 0.2668], ["Si", 0.25, 0.75, 0.2668], ["Si", 0.5, 0.0, 0.2668], ["Si", 0.75, 0.25, 0.2668], ["Si", 0.5, 0.5, 0.2668], ["Si", 0.75, 0.75, 0.2668], ["Si", 0.125, 0.375, 0.2223], ["Si", 0.375, 0.125, 0.2223], ["Si", 0.125, 0.875, 0.2223], ["Si", 0.375, 0.625, 0.2223], ["Si", 0.625, 0.375, 0.2223], ["Si", 0.875, 0.125, 0.2223], ["Si", 0.625, 0.875, 0.2223], ["Si", 0.875, 0.625, 0.2223], ["Si", 0.0, 0.25, 0.1779], ["Si", 0.25, 0.0, 0.1779], ["Si", 0.0, 0.75, 0.1779], ["Si", 0.25, 0.5, 0.1779], ["Si", 0.5, 0.25, 0.1779], ["Si", 0.75, 0.0, 0.1779], ["Si", 0.5, 0.75, 0.1779], ["Si", 0.75, 0.5, 0.1779], ["Si", 0.125, 0.125, 0.1334], ["Si", 0.375, 0.375, 0.1334], ["Si", 0.125, 0.625, 0.1334], ["Si", 0.375, 0.875, 0.1334], ["Si", 0.625, 0.125, 0.1334], ["Si", 0.875, 0.375, 0.1334], ["Si", 0.625, 0.625, 0.1334], ["Si", 0.875, 0.875, 0.1334], ["Si", 0.0003, 0.0014, 0.0869], ["Si", 0.2502, 0.2476, 0.0873], ["Si", 0.001, 0.5043, 0.0869], ["Si", 0.2484, 0.7472, 0.0862], ["Si", 0.5013, 0.9985, 0.089], ["Si", 0.7513, 0.2461, 0.0902], ["Si", 0.4967, 0.5036, 0.0888], ["Si", 0.7526, 0.744, 0.0893], ["Si", 0.1262, 0.3771, 0.0424], ["Si", 0.3791, 0.121, 0.0425], ["Si", 0.1233, 0.8742, 0.0405], ["Si", 0.3733, 0.6211, 0.0395], ["Si", 0.6252, 0.3737, 0.0492], ["Si", 0.868, 0.123, 0.0424], ["Si", 0.6224, 0.8636, 0.0472], ["Si", 0.8726, 0.6265, 0.0399], ["Si", 0.9712, 0.2781, 0.0029], ["Si", 0.2798, 0.9711, 0.999], ["Si", 0.9718, 0.7786, 0.9953], ["Si", 0.277, 0.4671, 0.9949], ["Si", 0.4937, 0.2678, 0.0028], ["Si", 0.7547, 0.9716, 0.0026], ["Si", 0.4868, 0.7646, 0.9977], ["Si", 0.7565, 0.4751, 0.0015], ["O", 0.0989, 0.116, 0.8829], ["O", 0.7113, 0.1685, 0.6014], ["O", 0.7204, 0.9787, 0.5412], ["Ta", 0.1627, 0.7592, 0.717], ["Sr", 0.4281, 0.69, 0.8128], ["Ta", 0.624, 0.1104, 0.9153], ["O", 0.0007, 0.683, 0.5442], ["O", 0.8363, 0.5571, 0.7279], ["Ta", 0.2775, 0.0871, 0.8962], ["O", 0.967, 0.905, 0.5496], ["O", 0.1812, 0.3835, 0.6535], ["O", 0.6134, 0.7381, 0.8581], ["Ta", 0.4745, 0.7882, 0.6942], ["Ta", 0.1504, 0.4003, 0.7906], ["O", 0.4976, 0.1843, 0.7616], ["O", 0.8161, 0.1249, 0.925], ["O", 0.7384, 0.2191, 0.4961], ["Ta", 0.7376, 0.4146, 0.7444], ["O", 0.8913, 0.0218, 0.6474], ["O", 0.0191, 0.7383, 0.9462], ["O", 0.8652, 0.3777, 0.9882], ["O", 0.8202, 0.4711, 0.8006], ["O", 0.2679, 0.9904, 0.8412], ["O", 0.2463, 0.489, 0.9422], ["Ta", 0.6018, 0.05, 0.7502], ["O", 0.5083, 0.7044, 0.7423], ["O", 0.2037, 0.6762, 0.5801], ["Ta", 0.9406, 0.7374, 0.8888], ["Ta", 0.6979, 0.8703, 0.8301], ["Ta", 0.4223, 0.3585, 0.7748], ["O", 0.7866, 0.747, 0.7899], ["O", 0.0299, 0.0702, 0.4821], ["O", 0.8657, 0.8821, 0.9844], ["O", 0.3822, 0.8681, 0.9858], ["O", 0.5222, 0.4978, 0.4948], ["O", 0.4213, 0.3555, 0.8351], ["Ta", 0.1014, 0.2658, 0.6129], ["Ta", 0.1268, 0.5494, 0.5425], ["Ta", 0.3212, 0.4276, 0.889], ["O", 0.9003, 0.3633, 0.8882], ["O", 0.5629, 0.2285, 0.9582], ["O", 0.1044, 0.8032, 0.8603], ["Ta", 0.9099, 0.1369, 0.7799], ["O", 0.0359, 0.7542, 0.7672], ["Sr", 0.9615, 0.5195, 0.66], ["O", 0.2336, 0.0205, 0.9504], ["O", 0.2926, 0.4828, 0.5334], ["O", 0.9107, 0.1507, 0.7201], ["O", 0.2191, 0.2274, 0.487], ["O", 0.0094, 0.1827, 0.5646], ["O", 0.1304, 0.8965, 0.612], ["O", 0.064, 0.4365, 0.5816], ["O", 0.3001, 0.2598, 0.9032], ["O", 0.9347, 0.2812, 0.6406], ["O", 0.6777, 0.4808, 0.8691], ["O", 0.9566, 0.6201, 0.8435], ["O", 0.6753, 0.5098, 0.9583], ["Ta", 0.4543, 0.4419, 0.5505], ["O", 0.7568, 0.2681, 0.781], ["O", 0.5518, 0.5687, 0.5744], ["O", 0.6824, 0.0947, 0.6976], ["O", 0.1994, 0.7499, 0.4974], ["O", 0.6507, 0.2407, 0.8722], ["O", 0.6569, 0.0011, 0.9637], ["O", 0.8813, 0.3759, 0.4588], ["Ta", 0.1385, 0.1265, 0.5282], ["O", 0.2135, 0.6021, 0.6939], ["O", 0.6101, 0.8032, 0.6549], ["Ta", 0.3318, 0.4828, 0.6644], ["O", 0.4473, 0.5498, 0.8888], ["O", 0.5287, 0.2788, 0.5482], ["O", 0.4488, 0.0678, 0.9026], ["O", 0.7489, 0.3268, 0.6922], ["O", 0.2088, 0.9714, 0.5358], ["Ta", 0.0504, 0.9622, 0.6598], ["O", 0.3138, 0.4967, 0.7776], ["O", 0.5335, 0.0639, 0.4967], ["O", 0.658, 0.9883, 0.8711], ["O", 0.2599, 0.2742, 0.7657], ["O", 0.7924, 0.6745, 0.9113], ["O", 0.0271, 0.0106, 0.7941], ["Ta", 0.9095, 0.6321, 0.7826], ["O", 0.5758, 0.4467, 0.7606], ["O", 0.4851, 0.9626, 0.7142], ["O", 0.5446, 0.7161, 0.9516], ["O", 0.1304, 0.1234, 0.652], ["O", 0.564, 0.9134, 0.7919], ["O", 0.881, 0.8866, 0.4615], ["O", 0.3812, 0.8855, 0.4651], ["O", 0.306, 0.8149, 0.684], ["Ta", 0.6299, 0.6535, 0.6214], ["O", 0.7408, 0.7364, 0.4929], ["O", 0.8632, 0.8678, 0.8623], ["O", 0.3882, 0.3673, 0.9887], ["O", 0.0666, 0.5071, 0.486], ["O", 0.8727, 0.1787, 0.8429], ["Ta", 0.9533, 0.1965, 0.9019], ["O", 0.0575, 0.5144, 0.7619], ["Ta", 0.1256, 0.8183, 0.5544], ["Ta", 0.7709, 0.3449, 0.8472], ["Ta", 0.8122, 0.8353, 0.5385], ["O", 0.3718, 0.3723, 0.4501], ["O", 0.1868, 0.449, 0.8506], ["Ta", 0.1454, 0.8945, 0.8129], ["O", 0.7625, 0.0204, 0.7817], ["O", 0.2556, 0.8072, 0.7749], ["O", 0.7453, 0.7484, 0.5845], ["O", 0.14, 0.9523, 0.7138], ["O", 0.0287, 0.7789, 0.6775], ["O", 0.0282, 0.2774, 0.7904], ["O", 0.4, 0.3778, 0.7035], ["Sr", 0.3001, 0.1182, 0.7089], ["Ta", 0.6267, 0.6086, 0.909], ["O", 0.4617, 0.6211, 0.6574], ["Ta", 0.7993, 0.1741, 0.6572], ["Ta", 0.6434, 0.1456, 0.5387], ["O", 0.0318, 0.2334, 0.957], ["O", 0.7419, 0.5553, 0.6438], ["O", 0.3928, 0.4247, 0.6109], ["O", 0.2321, 0.2152, 0.5759]]}, "definitions": "The barrier for holes is the channel's valence edge less the insulator's, and that for electrons is the insulator's conduction edge less the channel's. By our own rule, the glass's valence edge passes over one filled level for every 20 anions, which in oxides usually puts it 0.2 to 0.7 eV under the highest, and with nitrogen can put it further. Its conduction edge passes over up to as many empty levels that are spread over fewer than ten atoms.", "run_times": ["r²SCAN and HSE06 on the channel's crystal in our DFT code (8 atoms): 26 s on 16 vCPUs (Intel Xeon).", "melt, quench and vibrations of the glass with PET-MAD, 6 runs (97 atoms): 2,061 to 2,220 s each on 4 vCPUs (AMD EPYC).", "r²SCAN relaxation of the glass in our DFT code, 6 runs (97 atoms): 237 to 556 s each on 16 vCPUs (AMD EPYC, Intel Xeon).", "levels of the glass in our DFT code, once with HSE06 and twice with dielectric-dependent PBE0, 6 runs (97 atoms): 220 to 418 s each on 16 vCPUs (AMD EPYC, Intel Xeon).", "melt and quench of the insulator on the channel with PET-MAD, 10 runs (208 atoms): 887 to 1,554 s each on 16 vCPUs (AMD EPYC).", "r²SCAN relaxation of the stack in our DFT code, 10 runs (208 atoms): 85 to 302 s each on 16 vCPUs (AMD EPYC)."]}